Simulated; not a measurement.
{"fragment": "CHCC", "formula": "C3H", "face": "Cu(111)", "about": "Part of a network of reactions for the thermal atomic layer deposition of Cu on itself. The slab was cut from the crystal at rev-vdW-DF2's lattice (a = 3.608 Å), and is 6.2 Å thick, with its lowest 50% of atoms held. In rev-vdW-DF2's tests of this slab with Cl, CO and an adatom, a finer k-mesh than the energies' moved an energy of adsorption by up to 0.02 eV (1.4%), a wider cell (where the site was the same) by 0.03 eV (2.2%), and more held layers by 0.04 eV (3.0%), where the percentages are of those energies' mean size.", "method": "Plane-wave PAW DFT. rev-vdW-DF2 made the structures and vibrations, from starts that learned potentials proposed, and r²SCAN+rVV10, optB88-vdW and RPBE are single points on those structures. optB88-vdW is close kin to rev-vdW-DF2, so their agreement shows little, and RPBE has no dispersion, so it binds large fragments too weakly. A star marks what is adsorbed. Each fragment is alone in its cell on a clean face, where a film that grows is crowded and rough. Energies are electronic, with no zero-point energy unless they say so. The slab is Cu64, with its lowest 32 atoms held, in a cell of 0.90 nm² by 22.5 Å, with a dipole correction. Its k-mesh is 2×2 shifted for structures and 4×4 shifted for energies, which are extrapolated from a Gaussian smearing of 0.2 eV. Each energy had a search for lower electronic states. rev-vdW-DF2's also tested for a magnet, and the other methods have spin only where it found one. Free molecules and solids were relaxed in rev-vdW-DF2 too, in cells and meshes of their own, and each method has one cutoff for them and the slab. Atoms count as bonded within 1.22 times the sum of their covalent radii plus 0.1 Å, and hollows of different stacking aren't told apart. Wavenumbers are with the slab held still, so by the reduced mass the stretch of a bond to one of its atoms is too low, by up to about half where that atom is much the lighter.", "search": "The learned potential PET-MAD relaxed 112 starts, which were made by docking it at random sites. It then tried 64 changes to the lowest. Another learned potential relaxed 144 more starts. DFT relaxed 2 of the proposed structures.", "known_errors": ["Against 9 binding energies of H, O and small molecules on Ru, Rh and Ir, derived from measurements, the mean absolute error was 0.33 eV (29% of the mean size) in rev-vdW-DF2, 0.49 (43%) in r²SCAN+rVV10, 0.33 (29%) in optB88-vdW and 0.29 (25%) in RPBE. In rev-vdW-DF2, all of them were too strong. RPBE's error is mostly that of NH₃ and two alkanes, which it binds too weakly or not at all. In rev-vdW-DF2, 7 differences between them of over 0.2 eV (0.61 on average) were 25% off, and 100% had the right sign. So rev-vdW-DF2 missed our pass mark (0.2 eV and 25%, with differences under 50% off and 85% right in sign). Trends between faces are barely tested. No measured case had a halogen, a precursor or a large ligand, or was on Mo or a compound.", "A random 75 early fragments were searched again, about three times as hard and from another seed. In rev-vdW-DF2 that found a state over 0.1 eV lower (3% of a mean formation energy) in 6 of them, by at most 0.8 eV. The larger ones among them had had about 50 to 65 starts on PET-MAD, where later ones have 112."], "first_starts_that_became_something_else_on_PET-MAD": {"cyclo[CCCH]*": 1}, "formation_energy_eV": {"reaction": "3 CH4(g) → CHCC* + 5.5 H2(g)", "rev-vdW-DF2": 5.99, "r²SCAN+rVV10": 6.16, "optB88-vdW": 6.0, "RPBE": 6.96, "range": "0.97 eV, 15% of their mean size (0.17 eV without RPBE)", "signs": "agree"}, "in_rev-vdW-DF2": {"bonded": "C to 3 Cu; C to 1 Cu; C to 2 Cu", "bonds_to_the_slab_Å": {"C1–Cu(s)": [1.94, 2.01, 2.09], "C2–Cu(s)": [2.09], "C3–Cu(s)": [2.04, 2.09]}, "own_bonds_Å": {"C1–C2": 1.31, "C2–C3": 1.36, "C3–H4": 1.09}, "bader_charge_e": -0.93, "bader_charges_e": {"C1": -0.36, "C2": -0.4, "C3": -0.26, "H4": 0.09}, "work_function_eV": {"clean": 5.02, "with_it": 4.92}, "d_band_centre_of_the_bonded_atoms_when_clean_eV": -2.44, "largest_move_of_a_slab_atom_Å": 0.22, "wavenumbers_cm-1": "171 205 273 340 385 458 483 546 961 1083 1633 3060", "poses_and_their_eV_above_it_on_the_structures_mesh": [["C to 3 Cu; C to 1 Cu; C to 2 Cu", 0.0], ["C to 3 Cu; C to 1 Cu; C to 2 Cu", 0.04]], "structure_Å": "C1 0.00 0.00 1.32; C2 0.52 1.15 1.67; C3 1.11 2.38 1.67; H4 1.39 2.91 2.59; Cu(s) -1.42 0.62 0.04; Cu(s) -0.06 -1.59 0.21; Cu(s) 1.40 0.56 -0.13; Cu(s) -0.08 2.93 0.11; Cu(s) 2.48 2.84 0.16"}, "run_times": ["a search for a fragment's poses with the learned potential PET-MAD (68 atoms): 560 s on 16 vCPUs (Intel Xeon).", "relaxations with a learned potential, and not DFT (68 atoms): 13 s on one shared H100.", "rev-vdW-DF2 relaxation of a slab, 3 runs (64 to 68 atoms): 33 to 58 s each on 16 vCPUs (AMD EPYC).", "rev-vdW-DF2 single point on a slab, with a search for lower electronic states, 3 runs (64 to 68 atoms): 61 to 492 s each on 16 vCPUs (AMD EPYC, Intel Xeon).", "r²SCAN+rVV10 single point on a slab, with a search for lower electronic states, 2 runs (64 to 68 atoms): 156 to 331 s each on 16 vCPUs (AMD EPYC, Intel Xeon).", "optB88-vdW single point on a slab, with a search for lower electronic states, 2 runs (64 to 68 atoms): 51 to 177 s each on 16 vCPUs (AMD EPYC, Intel Xeon).", "RPBE single point on a slab, with a search for lower electronic states, 2 runs (64 to 68 atoms): 42 to 93 s each on 16 vCPUs (AMD EPYC).", "rev-vdW-DF2 force constants of an adsorbate by finite differences in the DFT code (68 atoms): 1,466 s on 16 vCPUs (Intel Xeon)."]}